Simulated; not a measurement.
{"material": "amorphous Ta₈₀Si₂₀", "nominal_atomic_percent": {"Si": 20.0, "Ta": 80.0}, "how_its_cells_were_made": "The learned potential PET-MAD-S 1.6 cooled 6 melts of about 100 atoms (starting temperature 3300 to 3500 K) at 36 to 39 K/ps, with its pressure corrected to DFT's, to 45% of their starting temperature, and then to 300 K in a few ps. VASP, in r²SCAN at one k-point, without spin, then relaxed each glass's atoms and volume at 0 K. So fast a quench leaves more disorder than a real glass has, and the composition may really crystallise or unmix.", "cell": "Number 5 of 6. One cell's values scatter about the glass's.", "atoms_in_the_cell": {"Si": 20, "Ta": 80}, "structure": {"method": "A learned potential's quench, relaxed in r²SCAN by VASP.", "cubic_cell_side_angstrom": 12.057, "positions_angstrom": {"Si": [[8.41, 10.54, 10.96], [6.11, 10.63, 2.07], [11.84, 11.72, 8.6], [3.84, 8.33, 3.67], [2.23, 11.29, 5.53], [10.36, 8.25, 7.99], [6.62, 1.77, 0.17], [1.18, 3.65, 8.45], [2.12, 8.14, 8.36], [2.99, 2.42, 11.87], [6.36, 3.69, 3.08], [11.15, 4.31, 7.11], [9.49, 5.02, 2.85], [11.48, 7.96, 4.99], [5.03, 1.45, 5.28], [8.47, 1.13, 7.83], [9.49, 3.89, 5.34], [9.42, 3.87, 10.61], [7.64, 7.83, 5.44], [10.49, 2.07, 2.11]], "Ta": [[10.16, 9.24, 0.85], [1.47, 4.11, 5.93], [3.58, 3.82, 9.77], [5.09, 7.04, 5.68], [7.38, 2.61, 5.38], [4.56, 5.69, 2.97], [0.16, 6.79, 11.74], [4.38, 4.14, 5.18], [0.64, 3.76, 10.95], [1.62, 6.04, 9.7], [7.34, 5.38, 4.79], [5.39, 4.08, 0.43], [9.67, 6.33, 0.51], [3.41, 2.6, 7.31], [10.9, 11.3, 10.97], [6.57, 1.07, 2.88], [9.54, 6.39, 6.39], [7.89, 10.32, 3.72], [2.87, 8.27, 10.98], [11.78, 7.23, 2.47], [11.58, 4.35, 1.4], [3.21, 5.76, 7.43], [3.08, 8.94, 6.16], [0.12, 0.09, 4.28], [9.37, 8.27, 10.42], [3.91, 9.66, 1.19], [6.23, 11.36, 11.73], [7.27, 5.86, 1.86], [1.78, 1.33, 9.61], [6.14, 8.69, 10.53], [8.39, 1.22, 10.38], [3.95, 2.77, 2.49], [8.63, 3.87, 7.96], [5.04, 7.03, 0.57], [4.11, 10.81, 10.28], [4.68, 8.72, 8.32], [0.09, 8.97, 9.77], [0.35, 6.7, 7.15], [9.24, 0.65, 3.82], [2.12, 10.68, 8.5], [1.53, 9.37, 3.72], [0.08, 9.93, 6.66], [4.27, 11.75, 7.2], [9.5, 10.69, 8.52], [6.27, 8.13, 3.25], [11.42, 5.39, 4.57], [7.65, 7.57, 8.15], [1.75, 11.59, 11.61], [8.73, 12.05, 1.11], [11.7, 2.69, 4.33], [10.37, 0.37, 6.36], [9.4, 9.65, 5.94], [9.18, 7.62, 3.31], [8.46, 3.36, 0.95], [7.49, 6.01, 10.99], [10.75, 9.97, 3.48], [4.86, 6.19, 10.0], [10.63, 5.94, 9.33], [2.53, 1.79, 4.58], [4.29, 0.45, 1.09], [0.97, 1.18, 6.86], [2.75, 5.11, 0.23], [5.99, 5.01, 7.66], [6.09, 2.05, 7.79], [1.84, 4.47, 3.16], [1.17, 2.14, 1.72], [4.57, 10.95, 4.15], [6.16, 9.67, 6.28], [7.16, 12.04, 5.85], [2.2, 11.75, 2.57], [0.85, 9.42, 0.83], [4.9, 1.38, 10.2], [10.97, 1.87, 11.69], [6.69, 3.58, 10.11], [2.15, 6.66, 4.76], [6.67, 11.16, 8.8], [7.52, 8.65, 0.82], [2.32, 7.26, 1.8], [10.85, 2.14, 8.86], [11.61, 11.83, 1.54]]}}, "density": {"method": "The volume that VASP's r²SCAN gave after the learned potential's quench.", "known_error": "Against 31 measured amorphous metals it was 3% high on average, and its root-mean-square error in a change was 9%.", "g_per_cm3": 14.2}, "resistivity": {"method": "Calculated by the Kubo–Greenwood formula, in r²SCAN without spin, by our plane-wave PAW DFT code, at 500 eV on a shifted 3×3×3 mesh. The formula's delta function is broadened to a half-width of 0.1 eV at 1/e of its height. The conductivity is averaged over the axes. The structure is VASP's relaxed one, with no thermal motion, so the temperature enters only by the Fermi function. Spin–orbit coupling, localisation beyond the cell, and a real sample's impurities, voids and surfaces are left out.", "known_error": "It narrowly missed our bar on 93 measured amorphous metals with under 40% of Mn, Fe and Co. It was about 10% low on average, and the root-mean-square error of the logarithm was 26% (32% among films), against 53% for one constant. By a split made afterwards, the 71 that are based on transition metals give 21% against 28%, with 83% of clearly different pairs in the right order, where our bar is 85%. All ten that measure over 300 µΩ cm came out at 0.4 to 0.7 of that. Only one of the 93 held nitrogen, and none was a boride or phosphide of an early transition metal.", "at_300_k_microohm_cm": 173.0, "at_other_broadenings_microohm_cm": {"0.05 eV": 172.0, "0.2 eV": 175.0, "0.4 eV": 165.0}, "notes_on_the_results": {"cautions": ["Among the checked alloys that were calculated at 100 to 200 µΩ cm, one constant did as well as this method (22%), so a small difference from another such alloy may not be real."]}}, "density_of_states": {"method": "Our sums over the same levels, in r²SCAN without spin, by our plane-wave PAW DFT code, each broadened by exp(−x²/s²) with s = 0.15 eV, and counting both spins.", "known_error": "It wasn't checked against measurements. A measured Sommerfeld coefficient is larger than the bare one, by the electrons' coupling to vibrations and spins.", "at_the_fermi_level_per_ev_and_atom": 0.64}, "run_times": ["r²SCAN ground state and Kubo–Greenwood sums in our DFT code (100 atoms): 344 s on 16 vCPUs (AMD EPYC)."]}